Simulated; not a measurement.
{"formula": "AgCd2GaS4", "space_group": "Pmn2_1", "property": "doping limits", "method": {"name": "r²SCAN supercells of the charged native defects, at one k-point, corrected for their size, and set against HSE06's band edges", "program": "VASP 6.6.1, with our DFT code for the band edges and the permittivity, and pydefect 0.10.1 for the correction", "known_error": "Where two crystals' limits differed by 0.75 eV or more, the one with the lower value had reached the higher measured carrier density in 26 of 26 p-type pairs, mostly against three oxides, and 36 of 47 n-type ones, and in wide gaps the limits can be too hopeful by 0.7 eV or more."}, "notes": ["The limits are from vacancies of Ag, Cd, Ga and S; interstitial Ag, Cd, Ga and S; the antisites S on Ag, S on Cd, S on Ga, Ag on S, Cd on S, Cd on Ag, Ga on S, Ga on Ag, Ga on Cd, Ag on Cd, Ag on Ga and Cd on Ga. Net charges are in brackets, with any spin. With its electrons paired, each is taken at its usual charges, or, if it has none, at growing charges of both signs, up to one that is too great for it, and beyond 4 only as far as its ions' full charges lead. Unpaired electrons are tried where one of those states has a level for them. A listed state needn't be the defect's stable one anywhere in the gap, and at a high charge may include carriers that the host traps beside it. The supercell has 48 atoms, and its images lie 9.6 Å apart. There, at one mean-value k-point, away from Γ, VASP relaxed 137 defect structures with PBEsol, and then, with r²SCAN, each defect's best at each charge that it held. A relaxation stops, often at its first step in the second functional, once it is predicted to gain under 4 meV more in the first or 8 meV in the second, and that gain is counted. One that runs out of steps may have up to 50 meV left. The size correction (after Kumagai and Oba) uses a static permittivity of 8.8 to 9.2 by axis.", "A limit is the Fermi level at which the first of these native defects costs nothing, and says nothing of whether a dopant dissolves or is shallow.", "The remaining notes are on the crystal's structure and ground state.", "r²SCAN puts Cu's and Ag's filled d levels too high, so such a compound's gap is typically 0.6 to 1.1 eV too narrow, and can close."], "structure": {"cell": {"a": 8.178, "b": 6.926, "c": 6.631}, "sites": [["Ag", "2a", 0, 0.1596, 0], ["Cd", "4b", 0.2472, 0.3239, 0.496], ["Ga", "2a", 0, 0.8228, 0.4998], ["S", "2a", 0, 0.1338, 0.6146], ["S", "2a", 0, 0.8201, 0.1557], ["S", "4b", 0.2324, 0.6749, 0.6125]], "relaxed_in": "r²SCAN", "starting_structure": "a measured one from the Crystallography Open Database"}, "values": {"host_band_gap_eV": 2.22, "p_type_limit_above_valence_band_eV": 0.7, "n_type_limit_below_conduction_band_eV": 0.24, "growth_for_these_limits": "the best for each doping"}, "ground_state": {"method": "r²SCAN", "program": "our DFT code", "energy_above_hull_meV_per_atom": 0, "magnetic_order": "none"}, "notes_on_the_results": {"notes": ["Aligned by the mean electrostatic potential, HSE06's valence-band top lies 0.45 eV below r²SCAN's, and its conduction-band bottom 0.21 eV above r²SCAN's, whose gap is 1.57 eV with the supercell's settings. The chemical potentials are bounded by the crystal's competing phases, calculated in our DFT code with r²SCAN at 0 K. Any lower form of its own formula is ignored.", "p-type limit: 0.70 eV, counted from the valence-band top into the gap. With the Fermi level there, Cd on Ag (+) costs nothing. This is in the growth that favours p-type doping most, with chemical potentials, counted from the elements at 0 K, of −0.17 eV for Ag, −1.59 eV for Cd, −2.29 eV for Ga and −0.04 eV for S, in equilibrium with solid AgGaS₂ from the Materials Project, solid AgS₂ (structure by analogy) and solid Ag₂S from the Materials Project. The limit depends on how stable solid AgS₂ really is, for which only a predicted structure was used.", "In that growth, with the Fermi level at the valence-band top, the formation energies, in the order in which the donors would pin it, are −0.70 eV for Cd on Ag (+), −0.49 eV for Ga on Cd (+), −0.37 eV for Ga on Ag (2+), −0.07 eV for interstitial Ag (+), 0.32 eV for interstitial Cd (2+), 0.70 eV for the S vacancy (2+), 1.21 eV for interstitial Ga (3+), 1.33 eV for Ag on S (3+), 2.17 eV for Cd on S (4+), 1.27 eV for S on Ga (2+, spin 1/2), 1.40 eV for S on Cd (2+), 2.43 eV for S on Ga (3+), 2.57 eV for Cd on S (3+, spin 1/2), 1.74 eV for interstitial Ga (2+, spin 1/2), 2.88 eV for Ga on S (3+), 1.96 eV for Ag on S (2+, spin 1/2), 2.28 eV for Cd on S (2+), 1.21 eV for S on Ag (+), 1.34 eV for Ga on Ag (+, spin 1/2), 1.53 eV for S on Ga (+), 1.68 eV for S on Cd (+, spin 1/2), 1.85 eV for Ag on S (+), 3.77 eV for Ga on S (2+, spin 1/2), 2.03 eV for interstitial Cd (+, spin 1/2), 2.34 eV for interstitial Ga (+), 2.62 eV for the S vacancy (+, spin 1/2), 3.58 eV for Cd on S (+, spin 1/2) and 4.42 eV for Ga on S (+). Where a defect costs more at a greater charge, by these energies it never takes that charge with the Fermi level in the gap. Cd on Ag (+) has 4 S at 2.54 to 2.57 Å, where Ag had 4 S at 2.57 Å.", "n-type limit: 0.24 eV, counted from the conduction-band bottom into the gap. With the Fermi level there, the Ag vacancy (−) and Ag on Cd (−) cost nothing. By HSE06's edges that is too near the edge to tell whether n-type doping is hindered. This is in the growth that favours n-type doping most, with chemical potentials, counted from the elements at 0 K, of 0.00 eV for Ag, −0.87 eV for Cd, −1.04 eV for Ga and −0.75 eV for S, in equilibrium with elemental Ag and solid CdS from the Materials Project.", "In that growth, with the Fermi level at the conduction-band bottom, the formation energies, in the order in which the acceptors would pin it, are −0.24 eV for the Ag vacancy (−), −0.24 eV for Ag on Cd (−), 0.16 eV for the Cd vacancy (2−), 0.12 eV for Cd on Ga (−), 0.81 eV for Ag on Ga (2−), 1.81 eV for the Ga vacancy (3−), 2.00 eV for the S vacancy (2−), 2.19 eV for the Ga vacancy (2−, spin 1/2), 2.22 eV for interstitial S (2−), 1.40 eV for the Cd vacancy (−, spin 1/2), 1.40 eV for Ag on Ga (−, spin 1/2), 4.77 eV for Ag on S (3−), 1.60 eV for Ga on Cd (−), 4.80 eV for Ga on S (3−), 1.76 eV for the S vacancy (−, spin 1/2), 7.17 eV for Cd on S (4−), 5.69 eV for Cd on S (3−, spin 1/2), 3.89 eV for Ag on S (2−, spin 1/2), 4.03 eV for Ga on S (2−, spin 1/2), 4.53 eV for Cd on S (2−), 2.54 eV for interstitial S (−, spin 1/2), 2.64 eV for Ag on S (−), 3.49 eV for Ga on S (−) and 4.13 eV for Cd on S (−, spin 1/2). Where a defect costs more at a greater charge, by these energies it never takes that charge with the Fermi level in the gap. Around the Ag vacancy (−), its 4 nearest S (at first 2.57 Å away) move about 0.05 Å inwards.", "S on Ag (3+), S on Ag (2+), S on Cd (4+), S on Cd (3+), Ga on S (5+) and Ga on S (4+) are left out, since each doesn't hold that charge here, and takes electrons from the valence band or from distant atoms. Whether a defect holds a charge was tested only in PBEsol or r²SCAN, so a state that is left out might be held with the Fermi level between r²SCAN's band edge and HSE06's. A hole or an electron in a wide orbital that is made of a band's own states is taken to move with that band's edge from r²SCAN to HSE06. The formation energies above include that change, which is 0.89 eV for S on Ga (3+) and 0.21 eV for Ag on S (2−, spin 1/2)."]}, "run_times": {"this_property": ["Our DFT code, r²SCAN single point (16 atoms, 36 k-points): 11 s on 4 vCPUs (AMD EPYC).", "Our DFT code, HSE06 single point (16 atoms, 36 k-points): 1.9 min on 16 vCPUs (AMD EPYC).", "Our DFT code, r²SCAN single point with band energies (16 atoms, 54 k-points, bands at 4 k-points): 26 s on 4 vCPUs (AMD EPYC).", "Our DFT code, r²SCAN DFPT Γ-point phonons, permittivity and Born charges with their ground state (16 atoms, 48 k-points, 180-point k-mesh for the density and further k-points of its own for the field's response): 3.2 min on 16 vCPUs (AMD EPYC).", "pydefect, finite-size charge corrections, 189 runs: 2 to 3 s each on 4 vCPUs, summing to 7.7 min.", "Its runs, timed or not, include those on the perfect crystal, and any on an element, but not those behind its hull of competing phases."]}}